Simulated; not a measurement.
{"formula": "SrGdAuTe3", "space_group": "Cmcm", "property": "relaxed structure and formation energy", "method": {"name": "r²SCAN+rVV10", "program": "dft"}, "notes": ["A learned potential took the relaxation's first steps, and DFT finished it. No distortion of lower symmetry was looked for, except any that an order of spins or orbitals brings, so the crystal may be unstable against one.", "The values with spin–orbit coupling rest on a further run, with no atom moved and the spins started along c. All the others leave it out.", "The hull is built from a list of measured and predicted phases of these elements, in the same method. Most of those were relaxed by a learned potential and then loosely by DFT, which in a few left the potential's cell as it was.", "In our tests the cohesive energies of 22 transition metals missed by 0.4 eV per atom on average, and a compound carries its elements' errors in proportion.", "A label such as Te1 counts that element's sites, in the structure's order.", "Our list of phases has no other structure of this formula, so none was compared.", "Without spin–orbit coupling, a narrow gap in r²SCAN+rVV10 of a compound of Sb, Te, Hg or Tl can be too wide as well as too narrow.", "With spin–orbit coupling a gap in r²SCAN+rVV10 is usually too narrow, so it needn't be nearer the real one than the gap without.", "r²SCAN+rVV10 can choose the wrong magnetic order, or give one to a crystal that really has none."], "caution": "Some of these results are doubtful; see the notes after them.", "values": {"formation_energy_eV_per_atom": -1.376, "energy_above_hull_meV_per_atom": 4, "cohesive_energy_eV_per_atom": 4.3, "band_gap_eV": 0.85, "gap_is_direct": false, "least_direct_gap_eV": 1.04, "density_g_per_cm3": 7.5, "volume_Å3_per_atom": 30.42, "magnetic_order": "antiferromagnetic", "kind_of_order_is_decided_in_this_method": false, "net_moment_μB_per_formula_unit": 0.0, "formation_energy_with_spin_orbit_eV_per_atom": -1.367, "band_gap_with_spin_orbit_eV": 0.67, "dimensions_of_bonding": 3, "is_polar": false, "nearest_neighbours_Å": {"Au–Te": 2.75, "Gd–Te": 3.12, "Sr–Te": 3.37}, "neighbours": {"Sr": "8 Te (2 at 3.37, 4 at 3.38 and 2 at 3.90 Å) and 2 Au at 3.71 Å", "Gd": "6 Te (4 at 3.12 and 2 at 3.13 Å) and 4 Au at 3.62 Å [GdTe₆ octahedron, angles 85 to 95°]", "Au": "4 Te (2 at 2.75 and 2 at 2.81 Å) and 4 Gd at 3.62 Å [AuTe₄ tetrahedron, angles 102 to 112°]", "Te1": "2 Au at 2.81 Å (102° apart), 2 Gd at 3.13 Å and 2 Sr at 3.37 Å", "Te2": "1 Au at 2.75 Å, 2 Gd at 3.12 Å and 3 Sr (2 at 3.38 and 1 at 3.90 Å)"}, "lowest_mixture_of_other_formulas": [{"formula": "SrTe", "space_group": "Fm-3m", "share_of_atoms": 0.333, "formation_energy_eV_per_atom": -2.04, "structure_is_from": "the Materials Project"}, {"formula": "Gd2Te5", "space_group": "Cmcm", "share_of_atoms": 0.292, "formation_energy_eV_per_atom": -1.224, "structure_is_by_analogy": true}, {"formula": "Gd2Te3", "space_group": "Pnma", "share_of_atoms": 0.208, "formation_energy_eV_per_atom": -1.648, "structure_is_from": "the Materials Project"}, {"formula": "Au", "share_of_atoms": 0.167}], "energy_above_that_mixture_meV_per_atom": 4}, "structure": {"cell": {"a": 4.373, "b": 14.658, "c": 11.388}, "sites": [["Sr", "4c", 0, 0.2371, 0.25], ["Gd", "4a", 0, 0, 0], ["Au", "4c", 0, 0.5325, 0.25], ["Te", "4c", 0, 0.9119, 0.25], ["Te", "8f", 0, 0.3549, 0.5567]], "relaxed_in": "r²SCAN+rVV10", "before_relaxation": {"source": "a calculated one from the Alexandria database", "space_group": "Cmcm", "cell": {"a": 4.411, "b": 14.818, "c": 11.494}, "sites": [["Sr", "4c", 0, 0.2354, 0.25], ["Gd", "4a", 0, 0, 0], ["Au", "4c", 0, 0.5318, 0.25], ["Te", "4c", 0, 0.9111, 0.25], ["Te", "8f", 0, 0.3554, 0.5565]]}}, "notes_on_the_results": {"notes": ["The lowest orders that were compared lie within 1 meV per magnetic atom of each other, so in this method the crystal would order only below about 10 K, if at all, unless other pairs of spins couple more strongly.", "Through its 8 Te, Sr shares faces with 2 Sr, edges with 4 Sr, 6 Gd and 3 Au, and corners with 4 Gd and 4 Au. Through its 6 Te, Gd shares edges with 6 Sr, 2 Gd and 4 Au, and corners with 4 Sr and 2 Gd (Gd–Te–Gd 131°). Through its 4 Te, Au shares edges with 3 Sr and 4 Gd, and corners with 4 Sr and 2 Au (Au–Te–Au 102°).", "The formation energy is relative to fcc Sr (ferromagnetic in r²SCAN+rVV10, unlike the real metal; the moments lower that metal by about 8 meV per Sr atom), ferromagnetic hcp Gd, fcc Au and trigonal Te.", "The magnetic order is undecided, since the lowest states are too close to rank with confidence.", "The gap depends on the order: in r²SCAN+rVV10 and on the same k-points, another state, with a net moment of 7.0 μB per formula unit, has a gap that is 0.17 eV narrower.", "The band gap is indirect, from Γ to the zone-boundary point k = (0, 1, 0.5). The least direct gap lies at Γ. Here k is in the reciprocal axes of the conventional cell."], "on_the_method": {"known_error": "On compounds with a large volume per atom in our tests, it missed measured formation enthalpies by 0.06 eV per atom and volumes by 1.7% on average. Its competing phases and elements may have used any of our builds. Put on one zero, their energies agreed within 0.13 meV per atom in nine of ten, but about one magnetic run in fifty ended in another state."}}, "run_times": {"relaxation_and_ground_state": ["The learned potential PET-OMat, first guess at the structure, which DFT may not use (12 atoms): 9 s on 4 vCPUs (AMD EPYC).", "r²SCAN+rVV10 single point (12 atoms, 24 k-points, spin-polarised): 39 s on 4 vCPUs (Intel Xeon).", "r²SCAN+rVV10 single point, 14 runs (spin-polarised): from 6 s (12 atoms, 81 k-points, light settings) to 42 s (24 atoms, 40 k-points, light settings) on 16 vCPUs, summing to 4.5 min.", "r²SCAN+rVV10 relaxation (12 atoms, 81 k-points, spin-polarised, 5 steps): 16 s on 16 vCPUs (AMD EPYC).", "r²SCAN+rVV10 single point with band energies, 3 runs (12 atoms, spin-polarised): from 10 s (48 k-points, bands at 15 k-points) to 62 s (120 k-points, bands at 106 k-points) on 16 vCPUs, summing to 93 s.", "r²SCAN+rVV10+SOC single point with band energies, 2 runs (12 atoms, 48 k-points): 21 s (with a search for the band edges over many further k-points) and 22 s (bands at 15 k-points) on 16 vCPUs (AMD EPYC).", "Together these used 1.9 vCPU-hours."]}}